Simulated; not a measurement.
{"formula": "CaYMo2O8", "space_group": "I-4", "property": "Bader charges", "method": {"name": "r²SCAN+U (U = 2.7 eV on Mo), with Bader's analysis of the density", "program": "our DFT code", "known_error": "In our tests on over 100 crystals, our DFT code's and VASP's mean charges of an element differed by 0.01 e in the median, and by about 0.3 e at most, in perchlorates, where our DFT code's match a calculation with all the electrons."}, "notes": ["Sites are numbered by element in the order of the structure's list, and are given only where an element's atoms differ by 0.05 e or more.", "A Bader charge is not an oxidation state: in a salt it's usually smaller, and in an alloy it also counts how the atoms share the space.", "Our own script averages the atoms' charges, and gives any maximum of the density on a bond between two like atoms of a non-metal or metalloid to those atoms.", "The remaining notes are on the crystal's structure and ground state.", "The gap in r²SCAN+U may be too narrow, but a U on Mo or W can also open a gap in a crystal that is really a metal.", "r²SCAN+U can choose the wrong magnetic order, or give one to a crystal that really has none.", "A U can give moments to a compound with one d electron that really has none, as it does the metal SrVO₃, and VO₂, whose ions really pair."], "values": {"mean_charges_e": {"Ca": 1.65, "Y": 2.31, "Mo": 2.69, "O": -1.17}, "charges_of_unlike_sites_e": {"Mo1": 2.82, "Mo2": 2.55, "O1": -1.12, "O2": -1.21}, "mean_basin_volumes_Å3": {"Ca": 11.3, "Y": 12.0, "Mo": 10.1, "O": 13.5}}, "structure": {"cell": {"a": 5.195, "c": 11.231}, "sites": [["Ca", "2a", 0, 0, 0], ["Y", "2c", 0, 0.5, 0.25], ["Mo", "2b", 0, 0, 0.5], ["Mo", "2d", 0, 0.5, 0.75], ["O", "8g", 0.1589, 0.2414, 0.4148], ["O", "8g", 0.1729, 0.7568, 0.8311]], "relaxed_in": "r²SCAN+U (U = 2.7 eV on Mo)", "starting_structure": "a calculated one from the Alexandria database"}, "ground_state": {"method": "r²SCAN+U", "program": "our DFT code", "energy_above_hull_meV_per_atom": 28, "magnetic_order": "antiferromagnetic"}, "run_times": {"this_property": ["Our DFT code, r²SCAN+U single point with Bader charges (24 atoms, 128 k-points, spin-polarised): 89 s on 16 vCPUs (AMD EPYC)."]}}